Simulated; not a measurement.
{"formula": "NiAs2", "space_group": "Pnnm", "property": "optical response and colour of a metal", "method": {"name": "r²SCAN", "program": "dft", "known_error": "In our tests on 21 metals, its reflectance near 633 nm missed the measured one by 4 percentage points in the median, but by 19 to 28 in copper, TiN and AuAl₂, and in an earlier test by 38 in VN."}, "notes": ["The spectrum is that of independent particles, without local fields or spin–orbit coupling. The free electrons' damping isn't calculated, but taken as 0.1 eV. The transitions between bands are smeared by 0.1 eV, and their lifetimes, which would smooth peaks and dips, are left out.", "A reflectance is a flat surface's at normal incidence, and the colour is that of its mirror reflection in daylight. They and ε are means over polarisations. The film is free-standing and has that mean ε, and the sunlight is AM1.5G. The sphere is far smaller than the wavelength, and a value for a range is a mean over photon energy.", "The lowest plasmon is taken as the first energy at which ε₁ rises through zero with an ε₂ under 2, or under 5 if that zero is sharp. The strongest peak of energy loss can lie far higher. Over 8 eV ε₁ often grazes zero, so the plasmon can be many eV wide, and another zero could have counted. Its energy hasn't been tested against measurement."], "structure": {"cell": {"a": 4.757, "b": 5.772, "c": 3.553}, "sites": [["Ni", "2a", 0, 0, 0], ["As", "4g", 0.2044, 0.3703, 0]], "relaxed_in": "r²SCAN", "starting_structure": "a measured one from the Crystallography Open Database"}, "values": {"unscreened_plasma_energy_of_free_electrons_eV": 4.14, "least_unscreened_plasma_energy_over_polarisations_eV": 3.75, "polarisation_of_plasmon_and_onset": "along c", "lowest_plasmon_eV": 20.63, "interband_onset_eV": null, "reflectance_percent": {"450 nm": 59, "550 nm": 59, "633 nm": 56, "650 nm": 57}, "permittivity_at_633_nm": {"ε1": 11, "ε2": 30}, "interband_ε2": {"0.5 eV": 16, "0.75 eV": 26, "1 eV": 25, "1.25 eV": 22, "1.5 eV": 25, "2 eV": 30, "3 eV": 23, "5 eV": 8.0}, "colour_CIELAB": {"L*": 81, "a*": -1, "b*": 0, "C*": 1}, "sunlight_absorbed_by_an_opaque_piece_percent": 43, "daylight_through_a_10_nm_film_percent": 13, "width_of_hyperbolic_range_eV": 0.0, "absorption_of_a_small_sphere_in_water_um2_per_um3": {"400 to 700 nm": 8.9, "700 to 1350 nm": 3.6}, "mean_interband_ε2_from_800_to_2500_nm": 23}, "ground_state": {"method": "r²SCAN", "program": "dft", "energy_above_hull_meV_per_atom": 0, "magnetic_order": "none"}, "notes_on_the_results": {"notes": ["The free electrons' plasma energy is 4.14 eV (3.9 along a, 3.7 along b and 4.7 along c). The plasmon is given for light polarised along c, where the crystal conducts best. That polarisation's ε₁ first rises through zero at 1.01 eV, but with an ε₂ of 21 that is too damped to count as a plasmon. The lowest zero that is sharp, or has little loss, is the plasmon at 20.63 eV.", "Up to 8 eV, the mean ε₂ of the transitions between bands has local peaks of 26 at 0.9 eV, 33 at 2.2 eV and 6.3 at 7.2 eV. For light polarised along c, the ε₂ of the transitions between bands is already over 1 at 0.3 eV, the lowest energy that is looked at, so no onset is given. A clear window, in which it stays under 1 just above the plasmon, is looked for only where the plasmon lies under 5 eV.", "The absorption of a small sphere of it in water has no strong, clear peak between 0.5 and 5 eV, but rises to 71 μm² per μm³ by 5 eV. The sphere's plasmon needs ε₁ near −3.5 and a small ε₂.", "From 2.27 eV to 2.90 eV, ε₁ is negative for one polarisation and positive for another, and that is the widest of several such stretches. But to count as hyperbolic it has to be larger in size than ε₂ in both, and no such range is 0.05 eV wide. Within that stretch it comes nearest at 2.69 eV, where ε is 4.1 + 25i along a, 0.34 + 27i along b and −4.3 + 26i along c."]}, "run_times": {"this_property": ["r²SCAN single point with independent-particle optics (6 atoms, 600 k-points, 40 empty bands): 9.0 min on 4 vCPUs (AMD EPYC)."]}}